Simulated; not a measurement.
{"formula": "Hf2NbBi", "space_group": "P4/mmm", "property": "orbital make-up of the electronic states", "method": {"name": "r²SCAN, with Löwdin's projections of the states", "program": "our DFT code", "known_error": "In our tests on 61 crystals, our DFT code and VASP agreed within 0.05 eV on a centre and 1 point on a share nine times in ten, but another choice of orbitals often changes a share by 10 to 60% of itself, and typically moves a centre by 0.1 eV, or by 0.3 for an early metal's d and 0.7 for a metal's p."}, "notes": ["Our DFT code projects the states on free atoms' orbitals, made orthogonal by Löwdin's method, and our own script averages over energy, so counts and shares are approximate.", "A shell's centre is the mean energy of the middle 80% of its filled states, over all its element's atoms, and its marks are the means around their 10% and 90% points. Its count includes its share of the bonds, so a formally empty shell has one too.", "Energies are from the Fermi level, and states are counted down to −17 eV. A shell may have gaps between its marks, so its centre is a mean and needn't be a level. Weight in a distant band can pull a mark far out, and the centre too.", "Densities of states are of both spins, and are converged to about 5%, except beside narrow peaks and in dips. Those at the Fermi level are averaged over about 0.1 eV, so beside a steep edge they take in its tail.", "The rest of the states lies in shells that aren't named, such as most elements' outer s, or in no orbital, as between the atoms. Most metals' empty p shells aren't projected on, so their neighbours' counts and shares take in part of that weight.", "These states are calculated without spin–orbit coupling, which would split Bi 6p and Hf 5d."], "values": {"filled_shells": {"Hf 5d": {"electrons_per_atom": 3.0, "centre_eV": -1.89, "lower_mark_eV": -5.3, "upper_mark_eV": -0.4}, "Nb 4d": {"electrons_per_atom": 4.4, "centre_eV": -1.48, "lower_mark_eV": -3.3, "upper_mark_eV": -0.5}, "Bi 6s": {"electrons_per_atom": 1.5, "centre_eV": -11.98, "lower_mark_eV": -12.9, "upper_mark_eV": -8.6}, "Bi 6p": {"electrons_per_atom": 3.5, "centre_eV": -3.73, "lower_mark_eV": -5.8, "upper_mark_eV": -1.2}}, "states_at_the_fermi_level_per_eV_per_atom": 0.58, "mean_states_per_eV_per_atom_in_ranges_from_the_fermi_level": {"−1.5 to 0 eV": 1.07, "−0.3 to 0 eV": 0.61, "0 to 0.3 eV": 0.65, "0 to 1.5 eV": 0.64}, "shares_at_the_fermi_level_percent": {"Hf 5d": 54, "Nb 4d": 29, "Bi 6p": 5, "Bi 6s": 2, "the rest": 9}, "states_at_the_fermi_level_per_eV_per_atom_of_its_element": {"Hf 5d": 0.62, "Nb 4d": 0.68, "Bi 6s": 0.037, "Bi 6p": 0.13}}, "structure": {"cell": {"a": 3.672, "c": 6.365}, "sites": [["Hf", "2g", 0, 0, 0.2372], ["Nb", "1c", 0.5, 0.5, 0], ["Bi", "1d", 0.5, 0.5, 0.5]], "relaxed_in": "r²SCAN", "starting_structure": "a calculated one from the Open Quantum Materials Database"}, "ground_state": {"method": "r²SCAN", "program": "our DFT code", "energy_above_hull_meV_per_atom": 0, "magnetic_order": "none"}, "notes_on_the_results": {"notes": ["Within 1.5 eV of the Fermi level the density of states, per eV and atom and averaged over about 0.1 eV, is highest (1.45) at −1.25 eV. It stays above half of that from −2.08 to −0.43 eV, which reaches beyond those 1.5 eV. Within 1.5 eV of the Fermi level it is lowest (0.36) at +0.95 eV."]}, "run_times": {"this_property": ["Our DFT code, r²SCAN single point with density of states (4 atoms, 600 k-points, 3,564-point k-mesh for the density of states): 28 s on 4 vCPUs (AMD EPYC)."]}}